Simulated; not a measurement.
{"what": "the W 4f XPS line, atom by atom", "series": ["the W 4f line in this stack, by the atom's bonds and depth, with typical atoms of the commonest and the most unlike bondings", "the W 4f line of W in each bonding at an interface, from that of the W electrode there, by the stack"], "stack": "amorphous Al₂O₃ between W(110) electrodes", "model": "The clean cell has 245 atoms and an area of 114 Å², with sides of 10.4 and 11.0 Å. It repeats the electrode and the oxide with no vacuum, so it's a shorted capacitor with two interfaces, whose outer planes of metal are 18.2 Å apart. The electrode is 5 atomic planes of bcc W(110). It has r²SCAN's lattice. The oxide has its exact formula, with no further oxygen for the electrode. So thin a glass lies partly in layers along the electrodes. The learned potential PET-MAD melted the oxide and cooled it over 19 ps to its bulk's density, with springs that kept the electrode whole and the layers from mixing. r²SCAN took the lowest of 3 such stacks, tried 42 local disturbances on it (none of the last round lowered it by over 0.06 eV), and relaxed its atoms and period. It is one model, and a real interface has many structures. A barrier comes from a straight line through the oxide's inner potentials, extended towards the metal, though in a glass they can bend. ", "method": "XPS binding energies by ΔSCF in VASP 6.6.1, with plane waves to 420 eV and PAW potentials, in the meta-GGA r²SCAN, the meta-GGA LAK and the GGA PBEsol, each self-consistent. A binding energy is the total energy with one core electron taken from one atom, less the ground state's, with the atoms held. The valence electrons relax about the hole. The hole is spherical and has no spin, and the other core electrons are frozen, so there are no multiplets, spin–orbit splittings, satellites or widths. The structures were relaxed beforehand in our DFT code's r²SCAN. The runs have the one k-point (¼, ¼, 0), 0.2 eV of Gaussian smearing and no spin. The electron goes to the Fermi level, so the cell stays neutral. The hole's periodic images are removed by this study's own model of a Gaussian charge between grounded plates, with the oxide's calculated optical permittivity. The metal's electrons screen the hole, partly on its own atom, whose gain is counted in the bands within about 1 eV of the Fermi level. Holes are made only in the metal and within about 5.5 Å of it, since in so small a cell a further one and its images can pull the oxide's conduction band down to the Fermi level. The PAW files are Al_GW, O and W_sv_GW. Where mixing didn't settle, a run went on by direct minimisation, and any error from FEXCP is that first try's.", "known_errors": "Against measurements, this study's HSE06 values (r²SCAN's at metals) were off on average by 0.32 eV (28.4%) in 55 shifts of atoms at interfaces or defects (with the right sign in 50 of the 51 of 0.3 eV or more), 0.33 eV (12.1%) in 16 shifts between layers (with the right sign in 16 of the 16 of 0.3 eV or more) and 0.42 eV (42% of a typical shift of 1 eV) in 38 lines counted from another element's or from a metal's Fermi level. Our marks are 25% with nine right signs in ten for each of the first two groups, and 0.5 eV for the third. By those, the first misses. Without GeO₂'s values, whose miss led us to change Ge's PAW file, the first group was 0.29 eV (26.6%) off, and the first misses. 49 more measured values have no calculated one. A measured peak's assignment to a bonding is itself often inferred, and some were measured on another shell, as Ga's and Ge's 3d. Of the shifts in the first two groups, W's 3 were 0.08 eV (22%) off, too small. As a test of the frozen core, HSE06's shifts between gas molecules were set against all-electron ΔSCF in PySCF: W 4f was, in one shift, 0.20 eV (5%) too large. The oxide's binding energies include this model's interface dipole, and are probably too high: against 18 measurements, such stacks' barriers for electrons in our DFT code's HSE06 were 0.8 eV off on average (25%) with oxidised interfaces and 1.3 eV (42%) with stoichiometric ones, mostly too low. In r²SCAN, in two stacks on Ru, a 4 × 4 mesh of k-points lowered the metal's line by 0.12 to 0.13 eV, which can be most of a metal atom's shift, and six of the oxide's by up to 0.06 eV (6% of a shift of 1 eV). In four stacks, twice the area moved eight of the oxide's lines by −0.07 to +0.12 eV. It raised most those whose hole draws part of an electron into the oxide, as happens where the barrier is low. ", "conventions": "A shift is positive where the binding energy is higher, and counts from a layer's mean line in the clean stack: W 4f from that of the electrode. A mean line is that of the layer's regular inner atoms, with their mean initial state and the mean screening of up to three of them. In the oxide they are those 3 to 5.5 Å from the metal, which screens them more than it would a thick film, and so unevenly that this zero is uncertain by a few tenths of an eV. A shift's initial-state part is that of the core's Kohn–Sham level in the ground state, and its final-state part is the rest, which comes from how the hole is screened. Each binding energy is calculated as a difference from the same line in a gas, and put on an absolute scale by the measured W 4f₇/₂ at 37.92 eV in W(CO)₆ (as given in Chen, Lawrence Berkeley Laboratory preprint LBL-11443, 1980). A shift uses no measured value. Bader charges are our DFT code's, in r²SCAN, without the hole. Atoms keep their numbers in the clean stack. A depth counts from the plane that divides two layers, which an interface's own atoms can lie on either side of.", "mean_lines": [{"line": "W 4f", "layer": "electrode", "inner_atoms": 16, "of_which_a_hole_counts_in_the_mean": 1, "shift_eV": "the zero", "W 4f₇/₂ binding energy from the Fermi level, eV": {"r²SCAN": 31.1, "LAK": 31.18, "PBEsol": 31.14}, "standard_deviation_of_their_initial_state_shifts_in_PBEsol_eV": 0.02}], "atoms_with_a_hole": [{"atom": "W70", "place": "in the electrode's outer plane at interface 1", "bonds_angstrom": {"O214": 2.099, "W74": 2.621, "W53": 2.638, "W69": 2.659, "W58": 2.659, "W57": 3.057, "W66": 3.095, "W54": 3.149, "W75": 3.149}, "bader_charge": 0.2, "W 4f shift, eV": {"r²SCAN": -0.24, "LAK": -0.26, "PBEsol": -0.22}, "parts_of_PBEsol's_shift_eV": {"initial_state": -0.14, "final_state": -0.08}, "W 4f₇/₂ binding energy from the Fermi level, eV": {"r²SCAN": 30.87, "LAK": 30.92, "PBEsol": 30.92}}, {"atom": "W71", "place": "in the electrode's outer plane at interface 1", "bonds_angstrom": {"O214": 2.235, "W54": 2.672, "W75": 2.7, "W65": 2.74, "W80": 2.757, "W51": 2.794, "Al161": 2.996, "Al137": 3.129, "W49": 3.146, "W58": 3.173, "W68": 3.271}, "bader_charge": 0.1, "W 4f shift, eV": {"r²SCAN": 0.1, "LAK": 0.1, "PBEsol": 0.08}, "parts_of_PBEsol's_shift_eV": {"initial_state": 0.21, "final_state": -0.13}, "W 4f₇/₂ binding energy from the Fermi level, eV": {"r²SCAN": 31.2, "LAK": 31.28, "PBEsol": 31.23}}, {"atom": "W66", "place": "in the electrode's outer plane at interface 1", "bonds_angstrom": {"W67": 2.681, "W69": 2.681, "W53": 2.683, "W50": 2.769, "Al153": 2.781, "W65": 2.785, "W77": 2.805, "W70": 3.095, "W52": 3.141, "W63": 3.206}, "bader_charge": -0.18, "W 4f shift, eV": {"r²SCAN": -0.28, "LAK": -0.28, "PBEsol": -0.25}, "parts_of_PBEsol's_shift_eV": {"initial_state": -0.1, "final_state": -0.15}, "W 4f₇/₂ binding energy from the Fermi level, eV": {"r²SCAN": 30.82, "LAK": 30.9, "PBEsol": 30.89}}, {"atom": "W76", "place": "in the electrode's outer plane at interface 1", "bonds_angstrom": {"O118": 2.079, "O99": 2.33, "W80": 2.68, "W65": 2.687, "W50": 2.749, "W59": 2.785, "W49": 3.134, "W60": 3.223}, "bader_charge": 0.52, "W 4f shift, eV": {"r²SCAN": 0.4, "LAK": 0.42, "PBEsol": 0.35}, "parts_of_PBEsol's_shift_eV": {"initial_state": 0.52, "final_state": -0.17}, "W 4f₇/₂ binding energy from the Fermi level, eV": {"r²SCAN": 31.5, "LAK": 31.59, "PBEsol": 31.5}}, {"atom": "W67", "place": "in the electrode's outer plane at interface 1", "bonds_angstrom": {"O214": 2.162, "W78": 2.623, "W66": 2.681, "W63": 2.774, "W80": 2.842, "W54": 2.852, "Al102": 3.056, "W77": 3.057, "W53": 3.198, "W64": 3.224}, "bader_charge": 0.02, "W 4f shift, eV": {"r²SCAN": 0.06, "LAK": 0.08, "PBEsol": 0.05}, "parts_of_PBEsol's_shift_eV": {"initial_state": 0.17, "final_state": -0.12}, "W 4f₇/₂ binding energy from the Fermi level, eV": {"r²SCAN": 31.16, "LAK": 31.25, "PBEsol": 31.19}}, {"atom": "W13", "place": "in the electrode's outer plane at interface 2", "bonds_angstrom": {"O111": 2.124, "W12": 2.669, "W2": 2.723, "W9": 2.734, "W31": 2.741, "W14": 2.808, "W28": 2.809, "W18": 3.172, "W3": 3.173, "W29": 3.217, "W8": 3.228}, "bader_charge": 0.28, "W 4f shift, eV": {"r²SCAN": 0.1, "LAK": 0.1, "PBEsol": 0.09}, "parts_of_PBEsol's_shift_eV": {"initial_state": 0.21, "final_state": -0.12}, "W 4f₇/₂ binding energy from the Fermi level, eV": {"r²SCAN": 31.21, "LAK": 31.28, "PBEsol": 31.24}}, {"atom": "W2", "place": "in the electrode's outer plane at interface 2", "bonds_angstrom": {"O208": 2.178, "O123": 2.446, "W13": 2.723, "W21": 2.727, "W5": 2.739, "W18": 2.77, "W1": 2.801, "W12": 3.156, "W20": 3.166, "W31": 3.189}, "bader_charge": 0.37, "W 4f shift, eV": {"r²SCAN": 0.25, "LAK": 0.25, "PBEsol": 0.22}, "parts_of_PBEsol's_shift_eV": {"initial_state": 0.36, "final_state": -0.14}, "W 4f₇/₂ binding energy from the Fermi level, eV": {"r²SCAN": 31.35, "LAK": 31.42, "PBEsol": 31.37}}, {"atom": "W5", "place": "in the electrode's outer plane at interface 2", "bonds_angstrom": {"Al156": 2.563, "Al217": 2.613, "W25": 2.636, "W20": 2.652, "W4": 2.727, "W2": 2.739, "W6": 2.764, "W9": 2.794, "W24": 3.047, "W21": 3.089, "W10": 3.208, "W1": 3.246}, "bader_charge": -0.91, "W 4f shift, eV": {"r²SCAN": -0.65, "LAK": -0.66, "PBEsol": -0.61}, "parts_of_PBEsol's_shift_eV": {"initial_state": -0.55, "final_state": -0.06}, "W 4f₇/₂ binding energy from the Fermi level, eV": {"r²SCAN": 30.45, "LAK": 30.52, "PBEsol": 30.53}}, {"atom": "W43", "place": "4.4 Å into the electrode from the electrode's outer plane at interface 2", "bonds_angstrom": {"W36": 2.726, "W47": 2.737, "W42": 2.739, "W58": 2.743, "W39": 2.751, "W55": 2.755, "W26": 2.77, "W23": 2.771, "W38": 3.169, "W40": 3.17, "W30": 3.172, "W19": 3.177, "W51": 3.183, "W62": 3.223}, "bader_charge": -0.02, "W 4f shift, eV": {"r²SCAN": -0.01, "LAK": -0.01, "PBEsol": 0.0}, "parts_of_PBEsol's_shift_eV": {"initial_state": 0.0, "final_state": 0.0}, "W 4f₇/₂ binding energy from the Fermi level, eV": {"r²SCAN": 31.1, "LAK": 31.17, "PBEsol": 31.14}}], "agreement_of_the_functionals_on_those_shifts": {"margin": 0.1, "all methods": {"on_each_atom's_sign": {"agree": 5, "disagree": 0, "too_close_to_tell": 4}, "on_each_pair's_order": {"agree": 29, "disagree": 0, "too_close_to_tell": 7}}, "LAK against r²SCAN": {"on_each_atom's_sign": {"agree": 5, "disagree": 0, "too_close_to_tell": 4}, "on_each_pair's_order": {"agree": 31, "disagree": 0, "too_close_to_tell": 5}, "mean_difference": 0.00111, "mean_absolute_difference_as_percent_of_the_mean_size": 3.3, "mean_absolute_difference_in_changes_between_atoms_as_percent_of_their_mean_size": 3.8}, "PBEsol against r²SCAN": {"on_each_atom's_sign": {"agree": 5, "disagree": 0, "too_close_to_tell": 4}, "on_each_pair's_order": {"agree": 29, "disagree": 0, "too_close_to_tell": 7}, "mean_difference": -0.00222, "mean_absolute_difference_as_percent_of_the_mean_size": 10.5, "mean_absolute_difference_in_changes_between_atoms_as_percent_of_their_mean_size": 9.7}}, "PBEsol's initial-state shifts of all the W atoms, with no hole": [{"layer": "electrode", "bonded_to": "eight W, two Al and one O", "atoms": 1, "mean_eV": 0.21}, {"layer": "electrode", "bonded_to": "ten W and two Al", "atoms": 6, "mean_eV": -0.29, "range_eV": [-0.55, 0.04]}, {"layer": "electrode", "bonded_to": "eight W, one Al and one O", "atoms": 7, "mean_eV": 0.06, "range_eV": [-0.06, 0.17]}, {"layer": "electrode", "bonded_to": "ten W, one Al and one O", "atoms": 1, "mean_eV": 0.2}, {"layer": "electrode", "bonded_to": "nine W and one Al", "atoms": 1, "mean_eV": -0.1}, {"layer": "electrode", "bonded_to": "ten W and one Al", "atoms": 1, "mean_eV": -0.4}, {"layer": "electrode", "bonded_to": "six W and two O", "atoms": 4, "mean_eV": 0.4, "range_eV": [0.28, 0.52]}, {"layer": "electrode", "bonded_to": "seven W and two O", "atoms": 1, "mean_eV": 0.5}, {"layer": "electrode", "bonded_to": "eight W and two O", "atoms": 1, "mean_eV": 0.36}, {"layer": "electrode", "bonded_to": "eight W and one O", "atoms": 4, "mean_eV": -0.02, "range_eV": [-0.14, 0.14]}, {"layer": "electrode", "bonded_to": "nine W and one O", "atoms": 3, "mean_eV": 0.35, "range_eV": [0.15, 0.67]}, {"layer": "electrode", "bonded_to": "ten W and one O", "atoms": 2, "mean_eV": 0.18, "range_eV": [0.15, 0.21]}, {"layer": "electrode", "bonded_to": "13 W", "atoms": 1, "mean_eV": 0.01}, {"layer": "electrode", "bonded_to": "14 W", "atoms": 47, "mean_eV": 0.0, "range_eV": [-0.06, 0.06]}], "median minutes for one hole on 32 CPUs, with each functional starting from the last one's orbitals": {"PBEsol": 9.9, "r²SCAN": 17.8, "LAK": 7.8}, "run_times": ["single points of the ground state in VASP, in PBEsol, then r²SCAN, then LAK (245 atoms): 1,603 s on 32 vCPUs (AMD EPYC).", "single points with a core hole in VASP, in PBEsol, then r²SCAN, then LAK, 9 runs (245 atoms): 963 to 3,104 s each on 32 vCPUs (AMD EPYC)."]}